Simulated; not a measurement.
{"formula": "NbO(PO4)", "space_group": "P4/n", "property": "dielectric response", "method": {"name": "r²SCAN perturbation theory, at 0 K", "program": "dft", "known_error": "In our tests against measurements, in r²SCAN, electronic permittivities under 5, in transition metals' compounds, were typically 10% off (4 crystals), and static ones under 20 were 4% off (85, mostly measured at room temperature)."}, "notes": ["The indices and the reflectance, at normal incidence, hold well below the gap and above the vibrations, and the polarisability is by Clausius and Mossotti's relation. A single permittivity is a mean over directions, and the single index and the reflectance follow from the mean electronic permittivity. The principal indices are listed lowest first, and the birefringence is their spread.", "Tensors have x along a and y in the plane of a and b, and a Born tensor is that of the atom at its site's listed position, with a row for each direction of the field. An element's sites are numbered in the structure's order.", "The listed frequencies are harmonic, at Γ and transverse, with each degenerate set given once. Stability away from Γ wasn't calculated.", "The remaining notes are on the crystal's structure and ground state.", "In a wide-gap oxide of Ti, V, Nb, Ta, Mo or W, the gap in r²SCAN is typically 0 to 15% below the measured edge of absorption, by our tests."], "structure": {"origin_choice": 2, "cell": {"a": 6.419, "c": 4.103}, "sites": [["Nb", "2c", 0.25, 0.25, 0.2813], ["P", "2a", 0.25, 0.75, 0], ["O", "2c", 0.25, 0.25, 0.7098], ["O", "8g", 0.0561, 0.7302, 0.786]], "relaxed_in": "r²SCAN", "starting_structure": "a measured one from the Crystallography Open Database"}, "values": {"static_permittivity": 11.1, "electronic_permittivity": 3.81, "ionic_permittivity": 7.29, "refractive_index": 1.95, "principal_refractive_indices": [1.933, 1.962, 1.962], "birefringence": 0.029, "reflectance_below_the_gap": 0.104, "electronic_polarisability_Å3_per_formula_unit": 9.77, "static_permittivity_tensor": [[13.1, 0, 0], [0, 13.1, 0], [0, 0, 7.11]], "electronic_permittivity_tensor": [[3.85, 0, 0], [0, 3.85, 0], [0, 0, 3.74]], "born_charges_e": [{"site": "Nb", "mean": 6.26, "tensor": [[6.3, -0.23, 0], [0.23, 6.3, 0], [0, 0, 6.19]]}, {"site": "P", "mean": 4.93, "tensor": [[5.58, 0.34, 0], [-0.34, 5.58, 0], [0, 0, 3.64]]}, {"site": "O1", "mean": -2.09, "tensor": [[-0.88, 0.02, 0], [-0.02, -0.88, 0], [0, 0, -4.5]]}, {"site": "O2", "mean": -2.28, "tensor": [[-4.2, 0, -1.14], [0.07, -1.3, -0.01], [-0.72, -0.03, -1.33]]}], "infrared_active_frequencies_cm-1": [227, 253, 283, 341, 371, 580, 616, 766, 1009, 1171], "permittivity_that_each_adds": [0.65, 0.32, 1.69, 2.73, 0.01, 0.04, 0.17, 0.55, 1.06, 0.08], "other_optical_frequencies_cm-1": [69, 109, 158, 174, 201, 281, 283, 371, 445, 453, 463, 600, 603, 766, 985, 1013, 1080, 1105], "highest_polar_longitudinal_frequency_cm-1": 1227}, "ground_state": {"method": "r²SCAN", "program": "dft", "energy_above_hull_meV_per_atom": 0, "magnetic_order": "none"}, "notes_on_the_results": {"notes": ["Of the 7.29 that the ions add to the mean permittivity, 2.73 comes from the vibration at 341 cm⁻¹ (kinetic energy 81% O and 18% Nb), 1.69 from that at 283 cm⁻¹ (84% O and 15% Nb) and 1.06 from that at 1009 cm⁻¹ (61% O and 38% P). The lowest vibration that adds 0.1 or more is at 227 cm⁻¹ (86% O), and adds 0.65. The polar vibrations' mean frequency, weighted by what each adds and taken over inverse squares, is 336 cm⁻¹.", "The lowest optical vibration's kinetic energy is 98% O, and the highest one's 73% O and 27% P.", "The structure's symmetry forbids piezoelectricity."]}, "run_times": {"this_property": ["r²SCAN DFPT Γ-point phonons, permittivity and Born charges with their ground state (14 atoms, 54 k-points, further k-points of its own for the field's response): 68 s on 4 vCPUs (Intel Xeon 6975P-C)."]}}